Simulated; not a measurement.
{"subject": "A step of wet etching: the Si–O bond of Si(OH)₃–OH, attacked in water by HCl, with 3 further water molecules", "context": "The molecule can be a dissolved product of etching. The etchant is met in hydrochloric acid and the SC-2 clean. Clusters and etchants are crossed systematically, so this needn't be a workable etch, and one step's rate isn't a film's etch rate.", "cluster_smiles": "O[Si:1](O)(O)[OH:2]", "etchant_smiles": "[ClH:3]", "numbered_atoms": "1 is the centre, 2 leaves it, and 3 or an atom like it attacks. Protons on N, O, S and halogens are free to move, so the names are of the starting forms.", "total_charge": 0, "method": {"search": "A learned potential (OrbMol-v2), with a correction for the solvent that we fitted to DFT, searched at random for the complexes, intermediates and saddles, with protons passing directly or by way of the other molecules. It kept only paths on which the named etchant breaks the named bond, though a water may bind the centre too, and which leave the cluster's other bonds whole. So an attack by another of the molecules, on another bond or on a capping group may be faster. Most of that search ran on a quicker network that we taught to copy the potential, which then refined the lowest. All structures are closed shells, so no path by way of radicals, or of the solid's own electrons and holes, was searched.", "structures_and_vibrations": "B3LYP-D4 in PySCF, in a C-PCM continuum of water with SMD's radii (but at least 2 Å for metals), then converged the lowest candidates, followed each saddle downhill to both its ends by relaxations in short steps, and gave the vibrations, by differences of its forces. Its basis is def2-SVP on H to F, and def2-TZVP on heavier atoms without the main groups' f functions, with diffuse functions on N, chalcogens and halogens. Every structure, vibration and energy here is from DFT or beyond. ", "energies": "Final energies are single points by PySCF, in the def2-TZVPD basis with density fitting, in SMD's continuum of water at 25 °C, with SMD18's radii for Br and I and at least 2 Å for each metal. Elements past Kr have def2's scalar-relativistic core potentials, and there is no other relativity, no spin–orbit coupling and no counterpoise correction. The second continuum is C-PCM, with 1.2 times the van der Waals radii (1.32 Å for H, and at least 2.4 Å for metals) and no surface tensions. The values in a vacuum are on the same structures. There most ions with two or more negative charges don't bind their last electrons, which only the basis holds in. CCSD(T) is a composite estimate of its basis limit in a vacuum, with ωB97M-V's solvation energy added: Hartree–Fock in quadruple zeta, MP2's correlation extrapolated from triple and quadruple zeta (both by PySCF), and Psi4's DLPNO-CCSD(T) less its local MP2 in triple zeta, with its normal cut-offs, but for a tight one on pairs and looser ones on triples. The bases are jun-cc-pV(n+d)Z for H, B to F and Al to Cl, cc-pwCVnZ for the d block, and aug-cc-pwCVnZ less its highest diffuse shell for the heavier p block, with core potentials from Cu on. The d block's outer cores and the heavier p block's d shells are correlated, and other cores are frozen. On 14 small reactions of ours, the local approximation was 0.014 eV (0.6% of their mean size) from canonical CCSD(T) on average, and at most 0.04 eV (3%), and bound every complex a little too weakly.", "charges_and_bond_orders": "Charges, Wiberg's bond orders (both in intrinsic atomic orbitals) and frontier levels are ωB97M-V's in SMD. Atoms are numbered by their lines in that point's own structure, and angles are in degrees.", "free_energies": "A free energy adds to each method's energy the zero-point and thermal terms of a rigid rotor and harmonic oscillator, with Grimme's free-rotor entropy for soft modes, at 1 mol/L. Each state is the lowest arrangement that was found for it, with no symmetry number or entropy of conformers, so values are for one bond. Changes of conformer and of hydrogen bonds, the moves of protons away from an intermediate's centre or within the reactants' and products' complexes, and a metal's uptake of water are all taken to be fast.", "barriers_and_rates": "The barrier is the largest rise in free energy along the path, from the separate reactants, their complex, or any intermediate that is reached before that rise's top. B3LYP-D4, with estimated thermal terms, judges which minima off the path are so reached. But where such a minimum seemed deep enough to raise the barrier, and its way in lay within about 30 kJ/mol of that top, ωB97M-V at 25 °C settles it for all methods. Every method's barrier is along the path that is lowest by ωB97M-V, which needn't be its own lowest. Rates are Eyring's, with no tunnelling or recrossing. The continuum is that of pure water at 25 °C at every temperature, which is a rough stand-in for a hot or concentrated bath, and its own entropy is counted in the energy. Bringing molecules together costs a gas's entropy here, so a barrier from the separate reactants probably grows too fast with temperature, by roughly 15 kJ/mol in 100 K, and these rates give no reliable activation energy."}, "known_errors": "These calculations missed their check against measurements, in every method. On 31 measured rates of molecules in water, ωB97M-V's barriers are 13 kJ/mol (17%) off on average, which is over a hundredfold in rate. It orders 49 of 53 clearly different pairs of molecules' rates rightly, but its differences are about as far off as the measured ones are large. Against 19 etch rates of Si, Ge and their compounds, each taken as one site's barrier, it's 27 kJ/mol (30%) off, and orders only 16 of 21 clear pairs rightly, so it doesn't predict selectivities. Its 22 activation energies are 30 kJ/mol (51%) too low on average. No molecule tested an oxidation, fluoride's attack on Si, or any bond of Si or Ge but Si–O, and nothing tested HfO₂, ZrO₂, a low-k film or any III–V compound but AlN. For Si–O bonds, ωB97M-V's barriers are 13 kJ/mol (19%) too high on average for four methylsiloxanes with H₃O⁺ and OH⁻, but 30 (30%) too low against six etch rates of silica. In our own tests, three new searches in place of the one, with an earlier and less thorough way of following them up, moved 102 barriers by 4 kJ/mol (6%) on average, 13 of them by over 10, and by at most 26. Converging and vibrating the structures again in a triple-zeta basis on every atom moved 21 smaller cases' barriers by 1.2 kJ/mol (1.4%) on average, and by at most 4. The forces leave out the grid's response. Adding it, on a finer grid, moved 34 structures' free energies by 0.3 kJ/mol on average (0.4% of a typical barrier), and by at most 3.", "separate_reactants": {"about": "The zero of every level is the cluster alone at 1 mol/L, and the etchant together with its waters at 1 mol/L, each in the continuum. That leaves out the coming together of Cl⁻ and H₃O⁺ from a dilute bath, whose free energy is +22 kJ/mol by ωB97M-V at 1 mol/L, from three waters round each.", "cluster": {"centre": "Si2", "centre's_charge": 1.97, "centre's_neighbours": [{"atoms": "Si2–O5", "group": "OH, which leaves", "length_ang": 1.635, "bond_order": 0.75, "charge": -0.92, "hydrogen_bonds_accepted": 0}, {"atoms": "Si2–O1", "group": "OH", "length_ang": 1.635, "bond_order": 0.75, "charge": -0.92, "hydrogen_bonds_accepted": 0, "angle_from_the_leaving_atom": 114}, {"atoms": "Si2–O3", "group": "OH", "length_ang": 1.635, "bond_order": 0.75, "charge": -0.92, "hydrogen_bonds_accepted": 0, "angle_from_the_leaving_atom": 101}, {"atoms": "Si2–O4", "group": "OH", "length_ang": 1.635, "bond_order": 0.75, "charge": -0.92, "hydrogen_bonds_accepted": 0, "angle_from_the_leaving_atom": 114}], "highest_filled_eV": -11.397, "lowest_empty_eV": 0.559}, "etchant_with_its_waters": {"molecules": "Cl⁻ + H₃O⁺ + 2 H₂O", "highest_filled_eV": -9.665}}, "mechanism": "associative: the centre takes a new group, and the bond breaks afterwards", "lowest_path_found": [{"point": "the reactants' complex", "molecules": "SiH₄O₄ + Cl⁻ + H₃O⁺ + 2 H₂O", "free_energy_at_25_C_kJ_per_mol": {"ωB97M-V": 12.8, "PBE0-D3(BJ)": 8.8, "r²SCAN-D4": 9.8, "LC-ωPBE-D3(BJ)": 15.2, "CCSD(T)": 12.8, "ωB97M-V in C-PCM": 14.9}, "energy_without_thermal_terms_by_ωB97M-V_kJ_per_mol": -47.6, "centre": "Si2", "centre's_charge": 1.96, "centre's_neighbours": [{"atoms": "Si2–O5", "group": "OH, which leaves", "length_ang": 1.659, "bond_order": 0.68, "charge": -0.88, "hydrogen_bonds_accepted": 1}, {"atoms": "Si2–O1", "group": "OH", "length_ang": 1.627, "bond_order": 0.77, "charge": -0.93, "hydrogen_bonds_accepted": 0, "angle_from_the_leaving_atom": 105}, {"atoms": "Si2–O3", "group": "OH", "length_ang": 1.628, "bond_order": 0.77, "charge": -0.93, "hydrogen_bonds_accepted": 0, "angle_from_the_leaving_atom": 112}, {"atoms": "Si2–O4", "group": "OH", "length_ang": 1.629, "bond_order": 0.76, "charge": -0.92, "hydrogen_bonds_accepted": 0, "angle_from_the_leaving_atom": 107}]}, {"point": "saddle 1", "what": "Between the two ends of its descents, Si2–Cl6 forms, H14 moves from O9 to O8 and H19 moves from O8 to O5.", "unstable_mode_per_cm": "105i", "that_mode_mostly_changes": ["Si2–Cl6"], "free_energy_at_25_C_kJ_per_mol": {"ωB97M-V": 53.6, "PBE0-D3(BJ)": 58.3, "r²SCAN-D4": 57.4, "LC-ωPBE-D3(BJ)": 59.0, "CCSD(T)": 56.1, "ωB97M-V in C-PCM": 51.8}, "energy_without_thermal_terms_by_ωB97M-V_kJ_per_mol": -3.0, "centre": "Si2", "centre's_charge": 1.86, "centre's_neighbours": [{"atoms": "Si2–O5", "group": "OH₂, which leaves", "length_ang": 1.744, "bond_order": 0.52, "charge": -0.73, "hydrogen_bonds_accepted": 0}, {"atoms": "Si2–O1", "group": "OH", "length_ang": 1.635, "bond_order": 0.76, "charge": -0.91, "hydrogen_bonds_accepted": 0, "angle_from_the_leaving_atom": 95}, {"atoms": "Si2–O3", "group": "OH", "length_ang": 1.646, "bond_order": 0.73, "charge": -0.89, "hydrogen_bonds_accepted": 1, "angle_from_the_leaving_atom": 97}, {"atoms": "Si2–O4", "group": "OH", "length_ang": 1.635, "bond_order": 0.76, "charge": -0.91, "hydrogen_bonds_accepted": 0, "angle_from_the_leaving_atom": 95}, {"atoms": "Si2–Cl6", "group": "Cl", "length_ang": 2.697, "bond_order": 0.3, "charge": -0.73, "hydrogen_bonds_accepted": 0, "angle_from_the_leaving_atom": 179}], "other_changing_bonds": [{"atoms": "O5–H19", "length_ang": 1.047, "bond_order": 0.61}, {"atoms": "O8–H19", "length_ang": 1.482, "bond_order": 0.21}]}, {"point": "intermediate 1", "what": "an adduct", "molecules": "SiH₅O₄Cl + 3 H₂O", "free_energy_at_25_C_kJ_per_mol": {"ωB97M-V": 52.2, "PBE0-D3(BJ)": 57.4, "r²SCAN-D4": 57.1, "LC-ωPBE-D3(BJ)": 56.1, "CCSD(T)": 51.6, "ωB97M-V in C-PCM": 50.5}, "energy_without_thermal_terms_by_ωB97M-V_kJ_per_mol": -7.5, "centre": "Si2", "centre's_charge": 1.8, "centre's_neighbours": [{"atoms": "Si2–O5", "group": "OH₂, which leaves", "length_ang": 1.803, "bond_order": 0.46, "charge": -0.72, "hydrogen_bonds_accepted": 0}, {"atoms": "Si2–O1", "group": "OH", "length_ang": 1.649, "bond_order": 0.74, "charge": -0.91, "hydrogen_bonds_accepted": 0, "angle_from_the_leaving_atom": 90}, {"atoms": "Si2–O3", "group": "OH", "length_ang": 1.66, "bond_order": 0.71, "charge": -0.89, "hydrogen_bonds_accepted": 1, "angle_from_the_leaving_atom": 92}, {"atoms": "Si2–O4", "group": "OH", "length_ang": 1.648, "bond_order": 0.74, "charge": -0.91, "hydrogen_bonds_accepted": 0, "angle_from_the_leaving_atom": 90}, {"atoms": "Si2–Cl6", "group": "Cl", "length_ang": 2.412, "bond_order": 0.48, "charge": -0.61, "hydrogen_bonds_accepted": 0, "angle_from_the_leaving_atom": 179}]}, {"point": "saddle 2", "what": "Between the two ends of its descents, Si2–O5 breaks.", "unstable_mode_per_cm": "146i", "that_mode_mostly_changes": ["Si2–O5"], "free_energy_at_25_C_kJ_per_mol": {"ωB97M-V": 71.7, "PBE0-D3(BJ)": 78.8, "r²SCAN-D4": 80.1, "LC-ωPBE-D3(BJ)": 76.2, "CCSD(T)": 70.4, "ωB97M-V in C-PCM": 70.8}, "energy_without_thermal_terms_by_ωB97M-V_kJ_per_mol": 12.2, "centre": "Si2", "centre's_charge": 1.76, "centre's_neighbours": [{"atoms": "Si2–O5", "group": "OH₂, which leaves", "length_ang": 2.231, "bond_order": 0.23, "charge": -0.73, "hydrogen_bonds_accepted": 0}, {"atoms": "Si2–O1", "group": "OH", "length_ang": 1.659, "bond_order": 0.7, "charge": -0.89, "hydrogen_bonds_accepted": 1, "angle_from_the_leaving_atom": 80}, {"atoms": "Si2–O3", "group": "OH", "length_ang": 1.624, "bond_order": 0.79, "charge": -0.93, "hydrogen_bonds_accepted": 0, "angle_from_the_leaving_atom": 87}, {"atoms": "Si2–O4", "group": "OH", "length_ang": 1.644, "bond_order": 0.74, "charge": -0.91, "hydrogen_bonds_accepted": 0, "angle_from_the_leaving_atom": 83}, {"atoms": "Si2–Cl6", "group": "Cl", "length_ang": 2.166, "bond_order": 0.71, "charge": -0.47, "hydrogen_bonds_accepted": 0, "angle_from_the_leaving_atom": 176}]}, {"point": "the products' complex", "molecules": "SiH₃O₃Cl + 4 H₂O", "free_energy_at_25_C_kJ_per_mol": {"ωB97M-V": 39.8, "PBE0-D3(BJ)": 38.3, "r²SCAN-D4": 43.5, "LC-ωPBE-D3(BJ)": 39.5, "CCSD(T)": 33.6, "ωB97M-V in C-PCM": 37.5}, "energy_without_thermal_terms_by_ωB97M-V_kJ_per_mol": -12.3, "centre": "Si2", "centre's_charge": 1.79, "centre's_neighbours": [{"atoms": "Si2–O5", "group": "OH₂, which leaves", "length_ang": 3.679, "bond_order": 0, "charge": -0.78, "hydrogen_bonds_accepted": 1}, {"atoms": "Si2–O1", "group": "OH", "length_ang": 1.631, "bond_order": 0.74, "charge": -0.91, "hydrogen_bonds_accepted": 1}, {"atoms": "Si2–O3", "group": "OH", "length_ang": 1.621, "bond_order": 0.78, "charge": -0.93, "hydrogen_bonds_accepted": 0}, {"atoms": "Si2–O4", "group": "OH", "length_ang": 1.612, "bond_order": 0.81, "charge": -0.93, "hydrogen_bonds_accepted": 0}, {"atoms": "Si2–Cl6", "group": "Cl", "length_ang": 2.095, "bond_order": 0.79, "charge": -0.41, "hydrogen_bonds_accepted": 0}]}], "barrier": {"at_25_C_kJ_per_mol": {"ωB97M-V": 71.7, "PBE0-D3(BJ)": 78.8, "r²SCAN-D4": 80.1, "LC-ωPBE-D3(BJ)": 76.2, "CCSD(T)": 70.4, "ωB97M-V in C-PCM": 70.8}, "range_over_the_methods_kJ_per_mol": 9.7, "that_range_as_percent_of_ωB97M-V's_barrier": 14, "by_ωB97M-V_it_runs": "from the separate reactants to saddle 2", "its_parts_by_ωB97M-V_kJ_per_mol": {"energy_in_a_vacuum": -51.6, "the_continuum": 63.7, "zero_point_energy": 10.9, "thermal_enthalpy": 2.3, "minus_T_times_entropy": 46.4}, "the_same_rise_by_the_structures'_B3LYP-D4_kJ_per_mol": 80.5}, "rates": [{"celsius": 25, "barrier_by_ωB97M-V_kJ_per_mol": 71.7, "log10_of_the_rate_per_second_with_1_mol_per_L_of_etchant_with_its_parts_together": {"ωB97M-V": 0.2, "PBE0-D3(BJ)": -1.0, "r²SCAN-D4": -1.2, "LC-ωPBE-D3(BJ)": -0.6, "CCSD(T)": 0.5, "ωB97M-V in C-PCM": 0.4}}, {"celsius": 80, "barrier_by_ωB97M-V_kJ_per_mol": 80.7, "log10_of_the_rate_per_second_with_1_mol_per_L_of_etchant_with_its_parts_together": {"ωB97M-V": 0.9, "PBE0-D3(BJ)": -0.1, "r²SCAN-D4": -0.3, "LC-ωPBE-D3(BJ)": 0.3, "CCSD(T)": 1.1, "ωB97M-V in C-PCM": 1.1}}], "another_path": {"mechanism": "direct: no adduct of the new group was found to lie on the path", "points": ["the reactants' complex", {"point": "saddle 3", "what": "Between the two ends of its descents, Si2–Cl6 forms, Si2–O5 breaks and H19 moves from O8 to O5.", "unstable_mode_per_cm": "110i", "that_mode_mostly_changes": ["Si2–O5"], "free_energy_at_25_C_kJ_per_mol": {"ωB97M-V": 71.9, "PBE0-D3(BJ)": 79.2, "r²SCAN-D4": 80.6, "LC-ωPBE-D3(BJ)": 75.6, "CCSD(T)": 69.7, "ωB97M-V in C-PCM": 68.8}, "energy_without_thermal_terms_by_ωB97M-V_kJ_per_mol": 28.3, "centre": "Si2", "centre's_charge": 1.77, "centre's_neighbours": [{"atoms": "Si2–O5", "group": "OH₂, which leaves", "length_ang": 2.455, "bond_order": 0.15, "charge": -0.77, "hydrogen_bonds_accepted": 0}, {"atoms": "Si2–O1", "group": "OH", "length_ang": 1.628, "bond_order": 0.75, "charge": -0.9, "hydrogen_bonds_accepted": 1, "angle_from_the_leaving_atom": 81}, {"atoms": "Si2–O3", "group": "OH", "length_ang": 1.636, "bond_order": 0.76, "charge": -0.9, "hydrogen_bonds_accepted": 0, "angle_from_the_leaving_atom": 76}, {"atoms": "Si2–O4", "group": "OH", "length_ang": 1.638, "bond_order": 0.75, "charge": -0.9, "hydrogen_bonds_accepted": 0, "angle_from_the_leaving_atom": 77}, {"atoms": "Si2–Cl6", "group": "Cl", "length_ang": 2.148, "bond_order": 0.74, "charge": -0.45, "hydrogen_bonds_accepted": 0, "angle_from_the_leaving_atom": 176}]}, "the products' complex"], "barrier_at_25_C_kJ_per_mol": {"ωB97M-V": 71.9, "PBE0-D3(BJ)": 79.2, "r²SCAN-D4": 80.6, "LC-ωPBE-D3(BJ)": 75.6, "CCSD(T)": 69.7, "ωB97M-V in C-PCM": 68.8}}, "net_reaction": {"about": "That bond's reaction with the neutral reagent, between separate molecules in the continuum with no explicit water, each at 1 mol/L but for water, which is pure. Against eight measured equilibria, ωB97M-V's net reactions are 28 kJ/mol (109%) too favourable for the four in which HF replaces a borate's OH, and 6 (47%) off on average for the rest.", "smiles": "Cl + O[Si](O)(O)O >> O + O[Si](O)(O)Cl", "free_energy_at_25_C_kJ_per_mol": {"ωB97M-V": 9.7, "PBE0-D3(BJ)": 4.7, "r²SCAN-D4": 9.4, "LC-ωPBE-D3(BJ)": 8.0, "CCSD(T)": 10.3, "ωB97M-V in C-PCM": 15.2}, "energy_without_thermal_terms_by_ωB97M-V_kJ_per_mol": -2.0}, "starts_in_the_search": 9329, "series": ["Si–OH, with OH or OSiH₃ on the centre, in which what changes is the number of OSiH₃ groups on the centre", "Si–OH, with OH or F on the centre, in which what changes is the number of F groups on the centre", "Si(OH)₃ bound to a precursor's leftover group, in which what changes is the group that leaves", "Si–OH, with OH or CH₃ on the centre, in which what changes is the number of CH₃ groups on the centre", "Si(OH)₃–OH with each etchant"], "structures_ang": {"the separate cluster": ["O -0.570 -1.533 0.011", "Si 0.000 -0.001 0.001", "O -1.111 1.107 -0.460", "O 1.263 -0.134 -1.029", "O 0.416 0.558 1.480", "H -1.345 -1.737 0.555", "H -1.536 1.007 -1.324", "H 1.793 0.654 -1.218", "H 1.091 0.079 1.984"], "the reactants' complex": ["O -0.858 1.398 1.571", "Si -1.593 1.201 0.134", "O -2.208 -0.291 -0.087", "O -2.793 2.288 -0.044", "O -0.441 1.563 -1.004", "Cl -0.364 -2.675 0.652", "O 1.306 -0.310 1.775", "O 1.562 -1.869 -1.658", "O 1.927 0.413 -0.637", "H -0.075 0.837 1.783", "H -1.648 -1.077 0.140", "H -3.661 2.110 0.349", "H -0.688 1.516 -1.942", "H 1.910 -0.455 2.521", "H 1.088 0.932 -0.840", "H 0.868 -1.178 1.584", "H 1.096 -1.845 -2.509", "H 1.815 -0.503 -1.130", "H 1.847 0.177 0.349", "H 0.908 -2.231 -1.007"], "saddle 1": ["O -2.173 -0.662 -1.026", "Si -1.311 -0.544 0.359", "O 0.046 -1.462 0.514", "O -1.991 0.061 1.717", "O -0.512 0.941 -0.086", "Cl -2.579 -2.825 1.041", "O 0.897 0.925 -2.242", "O 1.365 1.781 1.362", "O 2.542 -0.234 -0.078", "H -2.724 -1.460 -1.082", "H -0.118 -2.384 0.773", "H -2.505 -0.587 2.225", "H -0.036 0.957 -0.990", "H 1.990 1.104 0.994", "H 0.586 0.334 -2.948", "H 1.014 1.792 -2.664", "H 1.286 1.581 2.308", "H 1.788 -0.814 0.159", "H 0.179 1.340 0.591", "H 2.255 0.156 -0.925"], "intermediate 1": ["O -2.238 -0.625 -0.901", "Si -1.376 -0.653 0.504", "O 0.055 -1.493 0.554", "O -1.909 0.098 1.871", "O -0.542 0.866 0.008", "Cl -2.537 -2.661 1.165", "O 0.787 0.812 -2.250", "O 1.441 1.592 1.478", "O 2.506 -0.332 -0.178", "H -2.846 -1.370 -1.020", "H -0.022 -2.427 0.801", "H -2.415 -0.466 2.474", "H -0.108 0.861 -0.904", "H 1.753 2.496 1.314", "H 0.451 0.193 -2.919", "H 0.864 1.665 -2.706", "H 2.045 1.001 0.964", "H 1.732 -0.870 0.100", "H 0.170 1.230 0.645", "H 2.189 0.082 -1.003"], "saddle 2": ["O -1.142 1.555 -0.020", "Si -1.743 0.175 -0.718", "O -1.427 -1.239 0.016", "O -2.119 0.221 -2.318", "O 0.343 0.111 -1.505", "Cl -3.794 0.354 -0.042", "O 0.744 1.588 2.047", "O 0.993 -2.385 0.316", "O 2.244 0.063 0.416", "H -1.817 2.161 0.322", "H -0.512 -1.625 0.069", "H -1.378 0.320 -2.935", "H 0.538 -0.701 -2.001", "H 1.835 0.640 1.114", "H 0.022 1.576 1.379", "H 0.387 1.114 2.814", "H 1.014 -2.870 1.155", "H 1.586 -1.611 0.448", "H 1.076 0.174 -0.835", "H 3.149 0.380 0.278"], "the products' complex": ["O 0.002 0.607 0.062", "Si 0.400 -0.947 0.355", "O 1.402 -1.589 -0.745", "O 1.107 -1.096 1.796", "O -0.027 0.152 3.840", "Cl -1.387 -2.039 0.328", "O -0.826 1.026 -2.424", "O 0.579 -1.222 -3.309", "O -0.957 2.126 2.187", "H -0.340 0.840 -0.852", "H 1.151 -1.519 -1.702", "H 0.679 -0.675 2.600", "H -0.780 -0.327 4.219", "H -0.477 1.840 -2.818", "H -0.356 0.293 -2.884", "H -0.422 0.919 3.353", "H 0.040 -1.943 -3.674", "H -0.450 2.950 2.256", "H -0.623 1.688 1.371", "H 1.286 -1.081 -3.960"], "saddle 3": ["O 0.173 0.351 0.659", "Si -1.126 -0.629 0.713", "O -1.122 -1.805 -0.423", "O -2.567 0.072 1.054", "O -1.650 0.573 -1.362", "Cl -0.781 -1.752 2.511", "O 1.227 1.267 2.915", "O 0.289 -0.068 -3.185", "O 2.175 -0.043 -1.202", "H 0.574 0.671 1.518", "H -0.928 -2.704 -0.114", "H -2.941 -0.112 1.929", "H -1.585 1.526 -1.200", "H 1.880 1.963 2.738", "H 2.580 -0.907 -1.031", "H 1.717 0.590 3.410", "H 0.495 0.627 -3.829", "H 1.055 -0.075 -2.558", "H -0.968 0.385 -2.055", "H 1.504 0.071 -0.489"]}, "run_times": ["search by a learned potential (OrbMol-v2) plus a model of solvation, 2 runs (11 to 20 atoms): 124 to 978 s each on 16 vCPUs (AMD EPYC, Intel Xeon).", "convergence of saddles, with the descents to their ends, by B3LYP-D4 in C-PCM water, in PySCF, 3 runs (20 atoms): 310 to 639 s each on 8 vCPUs (AMD EPYC).", "relaxation of the lowest candidates by B3LYP-D4 in C-PCM water, in PySCF, 3 runs (20 atoms): 244 to 298 s each on 8 vCPUs (AMD EPYC).", "vibrations by B3LYP-D4 in C-PCM water, in PySCF, 6 runs (20 atoms): 326 to 433 s each on 16 vCPUs (AMD EPYC, Intel Xeon).", "def2-TZVPD single points in PySCF, in four functionals in SMD water, and in ωB97M-V also in C-PCM and a vacuum, 12 runs (2 to 20 atoms): 9 to 460 s each on 4 vCPUs (AMD EPYC, Intel Xeon).", "search by a learned potential (OrbMol-v2) plus a model of solvation, 4 runs (2 to 9 atoms): 9 to 208 s each on 4 vCPUs (AMD EPYC, Intel Xeon).", "relaxation of the lowest candidates by B3LYP-D4 in C-PCM water, in PySCF, 5 runs (2 to 11 atoms): 16 to 324 s each on 4 vCPUs (AMD EPYC).", "vibrations by B3LYP-D4 in C-PCM water, in PySCF, 5 runs (2 to 11 atoms): 7 to 170 s each on 4 vCPUs (AMD EPYC)."]}